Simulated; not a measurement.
{"material": "amorphous Ho₀.₉Si₀.₁O₁.₅₅ on GaN", "family": "amorphous insulators on GaN and silicon carbide", "design": {"channel": "GaN", "host": "Ho", "guest": "Si", "share": 0.1, "nitrogen": 0}, "what": "one periodic stack of amorphous Ho₀.₉Si₀.₁O₁.₅₅ and GaN(0001), with two interfaces", "formula": "Ga120Ho36H18N120O71Si4", "method": "Quenched from the melt with the learned potential PET-MAD, and partly relaxed in r²SCAN (our DFT code) with the channel's inner planes held. The barriers use this stack's line-up, HSE06 edges for the channel, and dielectric-dependent PBE0 edges for the vibrating glass. The channel is two mirrored halves, whose backs are capped with hydrogen and face each other across a gap.", "check_against_measurements": {"summary": "Barriers for holes were compared with 18 photoemission values from three groups, mostly of simple oxides on GaN. A change of insulator within one group's values was 0.63 eV off, against 1.03 eV for predicting no change, but among the metal oxides alone it was hardly better than predicting no change. Barriers for electrons failed the same check (1.6 eV off, no better than no change), and oxynitrides, the interface's own dipole and the other properties are unchecked.", "properties": {"barrier for holes": {"bar": "missed, with an error in a change of 0.63 eV, where 0.5 was allowed and predicting no change gives 1.03", "least_change_taken_as_resolved": "0.65 eV"}}, "failed": {"barrier for electrons": "an error in a change of 1.63 eV, against a bar of 0.50 and 1.60 for predicting no change"}}, "known_limit": "Against 12 measured cases on GaN and SiC, ten of this method's conduction edges were within about 0.8 eV, as often high as low. MgO's was about 3 eV too low, and that of an oxide of Al and Ti 1.5 eV too high. So a change in the barrier for electrons between insulators was no better than predicting none. Where our DFT code holds a lanthanide's 4f shell in the core, it uses pslibrary's PAW files with an added f projector. That projector was set by agreement with VASP, so a repeat in VASP isn't wholly independent.", "caveats": ["The learned potential treated Ho as Y. DFT has Ho with its 4f shell in the core, so the edges leave out any 4f levels.", "By our own rule, a cell is partly crystallised if its cations' strongest Bragg peak is over half a perfect crystal's. Glassy ones have 0.15 to 0.4 of it, and some lie between.", "The hybrid's gaps of these glasses can miss those of real films by about 2 eV either way. Silica's is 9.9 eV against a measured 8.9 (Afanas'ev and Stesmans, 2000), and MgO's barriers on GaN are 2.3 eV for holes and 0.1 for electrons, against a measured 1.2 and 2.8 (Supardan and colleagues, 2019)."], "quench_ps": 13.8, "partly_crystallised": false, "strongest_bragg_peak_of_the_cations": 0.36, "barriers_ev": {"electrons": 1.777, "holes": 0.903}, "r2scan_gap_at_one_k_point_ev": 2.284, "largest_force_left_ev_angstrom": 0.048, "structure_from_learned_potential": {"lattice_angstrom": [[9.567, 5.524, 0.0], [-9.567, 5.524, 0.0], [0.0, 0.0, 45.938]], "sites_fractional": [["Ga", 0.9993, 0.4979, 0.6113], ["Ga", 0.1763, 0.8446, 0.6099], ["Ga", 0.9989, 0.0136, 0.6071], ["Ga", 0.1794, 0.3359, 0.6096], ["Ga", 0.3248, 0.6628, 0.6113], ["Ga", 0.336, 0.1678, 0.6108], ["Ga", 0.5103, 0.5172, 0.6115], ["Ga", 0.6744, 0.8386, 0.612], ["Ga", 0.5068, 0.9991, 0.6119], ["Ga", 0.6598, 0.3403, 0.6103], ["Ga", 0.8537, 0.6803, 0.6111], ["Ga", 0.8342, 0.1757, 0.6122], ["N", 0.1629, 0.6696, 0.5973], ["N", 0.3446, 0.0063, 0.5965], ["N", 0.1736, 0.17, 0.595], ["N", 0.3403, 0.5082, 0.5963], ["N", 0.5, 0.8283, 0.5981], ["N", 0.4955, 0.3416, 0.5968], ["N", 0.6815, 0.6761, 0.5975], ["N", 0.8283, 0.0075, 0.5959], ["N", 0.6664, 0.1733, 0.5977], ["N", 0.8355, 0.5034, 0.5975], ["N", 0.0113, 0.8487, 0.5959], ["N", 0.0075, 0.3357, 0.5977], ["Ga", 0.1662, 0.6667, 0.5544], ["Ga", 0.3354, 0.0012, 0.5542], ["Ga", 0.1682, 0.1672, 0.5533], ["Ga", 0.3348, 0.5013, 0.5541], ["Ga", 0.5001, 0.8323, 0.555], ["Ga", 0.4987, 0.3342, 0.5544], ["Ga", 0.6687, 0.668, 0.5547], ["Ga", 0.8316, 0.0007, 0.5538], ["Ga", 0.6666, 0.1672, 0.5549], ["Ga", 0.8336, 0.5004, 0.5546], ["Ga", 0.0015, 0.8349, 0.5537], ["Ga", 0.0008, 0.3331, 0.5547], ["N", 0.0, 0.5, 0.5403], ["N", 0.1667, 0.8333, 0.5403], ["N", 0.0, 0.0, 0.5403], ["N", 0.1667, 0.3333, 0.5403], ["N", 0.3333, 0.6667, 0.5403], ["N", 0.3333, 0.1667, 0.5403], ["N", 0.5, 0.5, 0.5403], ["N", 0.6667, 0.8333, 0.5403], ["N", 0.5, 0.0, 0.5403], ["N", 0.6667, 0.3333, 0.5403], ["N", 0.8333, 0.6667, 0.5403], ["N", 0.8333, 0.1667, 0.5403], ["Ga", 0.0, 0.5, 0.4977], ["Ga", 0.1667, 0.8333, 0.4977], ["Ga", 0.0, 0.0, 0.4977], ["Ga", 0.1667, 0.3333, 0.4977], ["Ga", 0.3333, 0.6667, 0.4977], ["Ga", 0.3333, 0.1667, 0.4977], ["Ga", 0.5, 0.5, 0.4977], ["Ga", 0.6667, 0.8333, 0.4977], ["Ga", 0.5, 0.0, 0.4977], ["Ga", 0.6667, 0.3333, 0.4977], ["Ga", 0.8333, 0.6667, 0.4977], ["Ga", 0.8333, 0.1667, 0.4977], ["N", 0.1667, 0.6667, 0.4838], ["N", 0.3333, 1.0, 0.4838], ["N", 0.1667, 0.1667, 0.4838], ["N", 0.3333, 0.5, 0.4838], ["N", 0.5, 0.8333, 0.4838], ["N", 0.5, 0.3333, 0.4838], ["N", 0.6667, 0.6667, 0.4838], ["N", 0.8333, 1.0, 0.4838], ["N", 0.6667, 0.1667, 0.4838], ["N", 0.8333, 0.5, 0.4838], ["N", 0.0, 0.8333, 0.4838], ["N", 1.0, 0.3333, 0.4838], ["Ga", 0.1667, 0.6667, 0.4412], ["Ga", 0.3333, 1.0, 0.4412], ["Ga", 0.1667, 0.1667, 0.4412], ["Ga", 0.3333, 0.5, 0.4412], ["Ga", 0.5, 0.8333, 0.4412], ["Ga", 0.5, 0.3333, 0.4412], ["Ga", 0.6667, 0.6667, 0.4412], ["Ga", 0.8333, 1.0, 0.4412], ["Ga", 0.6667, 0.1667, 0.4412], ["Ga", 0.8333, 0.5, 0.4412], ["Ga", 0.0, 0.8333, 0.4412], ["Ga", 1.0, 0.3333, 0.4412], ["N", 0.0, 0.5, 0.4272], ["N", 0.1667, 0.8333, 0.4272], ["N", 0.0, 0.0, 0.4272], ["N", 0.1667, 0.3333, 0.4272], ["N", 0.3333, 0.6667, 0.4272], ["N", 0.3333, 0.1667, 0.4272], ["N", 0.5, 0.5, 0.4272], ["N", 0.6667, 0.8333, 0.4272], ["N", 0.5, 0.0, 0.4272], ["N", 0.6667, 0.3333, 0.4272], ["N", 0.8333, 0.6667, 0.4272], ["N", 0.8333, 0.1667, 0.4272], ["Ga", 0.0, 0.5, 0.3846], ["Ga", 0.1667, 0.8333, 0.3846], ["Ga", 0.0, 0.0, 0.3846], ["Ga", 0.1667, 0.3333, 0.3846], ["Ga", 0.3333, 0.6667, 0.3846], ["Ga", 0.3333, 0.1667, 0.3846], ["Ga", 0.5, 0.5, 0.3846], ["Ga", 0.6667, 0.8333, 0.3846], ["Ga", 0.5, 0.0, 0.3846], ["Ga", 0.6667, 0.3333, 0.3846], ["Ga", 0.8333, 0.6667, 0.3846], ["Ga", 0.8333, 0.1667, 0.3846], ["N", 0.1667, 0.6667, 0.3707], ["N", 0.3333, 1.0, 0.3707], ["N", 0.1667, 0.1667, 0.3707], ["N", 0.3333, 0.5, 0.3707], ["N", 0.5, 0.8333, 0.3707], ["N", 0.5, 0.3333, 0.3707], ["N", 0.6667, 0.6667, 0.3707], ["N", 0.8333, 1.0, 0.3707], ["N", 0.6667, 0.1667, 0.3707], ["N", 0.8333, 0.5, 0.3707], ["N", 0.0, 0.8333, 0.3707], ["N", 1.0, 0.3333, 0.3707], ["H", 0.3333, 1.0, 0.3485], ["H", 0.1667, 0.1667, 0.3485], ["H", 0.3333, 0.5, 0.3485], ["H", 0.5, 0.8333, 0.3485], ["H", 0.6667, 0.6667, 0.3485], ["H", 0.6667, 0.1667, 0.3485], ["H", 0.8333, 0.5, 0.3485], ["H", 0.0, 0.8333, 0.3485], ["H", 1.0, 0.3333, 0.3485], ["Ga", 0.9984, 0.5033, 0.998], ["Ga", 0.1626, 0.8359, 0.9984], ["Ga", 0.0009, 0.0001, 0.9972], ["Ga", 0.1628, 0.3321, 0.9983], ["Ga", 0.3299, 0.6669, 0.9962], ["Ga", 0.3385, 0.1778, 0.0033], ["Ga", 0.4824, 0.4729, 0.0013], ["Ga", 0.6534, 0.8235, 0.9973], ["Ga", 0.4934, 0.9989, 0.9974], ["Ga", 0.6719, 0.3347, 0.0087], ["Ga", 0.824, 0.6705, 0.9985], ["Ga", 0.8339, 0.1628, 0.0068], ["N", 0.1654, 0.6675, 0.0127], ["N", 0.3298, 0.0039, 0.0136], ["N", 0.1616, 0.1665, 0.0142], ["N", 0.328, 0.4991, 0.0127], ["N", 0.4937, 0.8329, 0.0128], ["N", 0.5093, 0.3311, 0.0193], ["N", 0.6499, 0.6546, 0.0128], ["N", 0.8272, 0.9917, 0.0126], ["N", 0.6661, 0.1635, 0.0138], ["N", 0.8347, 0.5059, 0.0137], ["N", 0.9947, 0.8335, 0.0135], ["N", 0.9968, 0.3347, 0.0136], ["Ga", 0.1678, 0.6676, 0.0553], ["Ga", 0.3325, 0.9998, 0.056], ["Ga", 0.1648, 0.1662, 0.0563], ["Ga", 0.3325, 0.501, 0.0557], ["Ga", 0.4988, 0.8323, 0.0553], ["Ga", 0.4998, 0.3335, 0.06], ["Ga", 0.6644, 0.6649, 0.0556], ["Ga", 0.8329, 0.996, 0.0563], ["Ga", 0.6648, 0.1641, 0.0579], ["Ga", 0.8363, 0.5038, 0.057], ["Ga", 0.0002, 0.8339, 0.0557], ["Ga", 0.002, 0.3357, 0.0567], ["N", 0.0, 0.5, 0.0705], ["N", 0.1667, 0.8333, 0.0705], ["N", 0.0, 0.0, 0.0705], ["N", 0.1667, 0.3333, 0.0705], ["N", 0.3333, 0.6667, 0.0705], ["N", 0.3333, 0.1667, 0.0705], ["N", 0.5, 0.5, 0.0705], ["N", 0.6667, 0.8333, 0.0705], ["N", 0.5, 0.0, 0.0705], ["N", 0.6667, 0.3333, 0.0705], ["N", 0.8333, 0.6667, 0.0705], ["N", 0.8333, 0.1667, 0.0705], ["Ga", 0.0, 0.5, 0.1131], ["Ga", 0.1667, 0.8333, 0.1131], ["Ga", 0.0, 0.0, 0.1131], ["Ga", 0.1667, 0.3333, 0.1131], ["Ga", 0.3333, 0.6667, 0.1131], ["Ga", 0.3333, 0.1667, 0.1131], ["Ga", 0.5, 0.5, 0.1131], ["Ga", 0.6667, 0.8333, 0.1131], ["Ga", 0.5, 0.0, 0.1131], ["Ga", 0.6667, 0.3333, 0.1131], ["Ga", 0.8333, 0.6667, 0.1131], ["Ga", 0.8333, 0.1667, 0.1131], ["N", 0.1667, 0.6667, 0.127], ["N", 0.3333, 1.0, 0.127], ["N", 0.1667, 0.1667, 0.127], ["N", 0.3333, 0.5, 0.127], ["N", 0.5, 0.8333, 0.127], ["N", 0.5, 0.3333, 0.127], ["N", 0.6667, 0.6667, 0.127], ["N", 0.8333, 1.0, 0.127], ["N", 0.6667, 0.1667, 0.127], ["N", 0.8333, 0.5, 0.127], ["N", 0.0, 0.8333, 0.127], ["N", 1.0, 0.3333, 0.127], ["Ga", 0.1667, 0.6667, 0.1696], ["Ga", 0.3333, 1.0, 0.1696], ["Ga", 0.1667, 0.1667, 0.1696], ["Ga", 0.3333, 0.5, 0.1696], ["Ga", 0.5, 0.8333, 0.1696], ["Ga", 0.5, 0.3333, 0.1696], ["Ga", 0.6667, 0.6667, 0.1696], ["Ga", 0.8333, 1.0, 0.1696], ["Ga", 0.6667, 0.1667, 0.1696], ["Ga", 0.8333, 0.5, 0.1696], ["Ga", 0.0, 0.8333, 0.1696], ["Ga", 1.0, 0.3333, 0.1696], ["N", 0.0, 0.5, 0.1835], ["N", 0.1667, 0.8333, 0.1835], ["N", 0.0, 0.0, 0.1835], ["N", 0.1667, 0.3333, 0.1835], ["N", 0.3333, 0.6667, 0.1835], ["N", 0.3333, 0.1667, 0.1835], ["N", 0.5, 0.5, 0.1835], ["N", 0.6667, 0.8333, 0.1835], ["N", 0.5, 0.0, 0.1835], ["N", 0.6667, 0.3333, 0.1835], ["N", 0.8333, 0.6667, 0.1835], ["N", 0.8333, 0.1667, 0.1835], ["Ga", 0.0, 0.5, 0.2261], ["Ga", 0.1667, 0.8333, 0.2261], ["Ga", 0.0, 0.0, 0.2261], ["Ga", 0.1667, 0.3333, 0.2261], ["Ga", 0.3333, 0.6667, 0.2261], ["Ga", 0.3333, 0.1667, 0.2261], ["Ga", 0.5, 0.5, 0.2261], ["Ga", 0.6667, 0.8333, 0.2261], ["Ga", 0.5, 0.0, 0.2261], ["Ga", 0.6667, 0.3333, 0.2261], ["Ga", 0.8333, 0.6667, 0.2261], ["Ga", 0.8333, 0.1667, 0.2261], ["N", 0.1667, 0.6667, 0.2401], ["N", 0.3333, 1.0, 0.2401], ["N", 0.1667, 0.1667, 0.2401], ["N", 0.3333, 0.5, 0.2401], ["N", 0.5, 0.8333, 0.2401], ["N", 0.5, 0.3333, 0.2401], ["N", 0.6667, 0.6667, 0.2401], ["N", 0.8333, 1.0, 0.2401], ["N", 0.6667, 0.1667, 0.2401], ["N", 0.8333, 0.5, 0.2401], ["N", 0.0, 0.8333, 0.2401], ["N", 1.0, 0.3333, 0.2401], ["H", 0.3333, 1.0, 0.2623], ["H", 0.1667, 0.1667, 0.2623], ["H", 0.3333, 0.5, 0.2623], ["H", 0.5, 0.8333, 0.2623], ["H", 0.6667, 0.6667, 0.2623], ["H", 0.6667, 0.1667, 0.2623], ["H", 0.8333, 0.5, 0.2623], ["H", 0.0, 0.8333, 0.2623], ["H", 1.0, 0.3333, 0.2623], ["O", 0.4655, 0.828, 0.8938], ["Ho", 0.7307, 0.3158, 0.8761], ["O", 0.0243, 0.9301, 0.7897], ["O", 0.1435, 0.6775, 0.9085], ["Ho", 0.6601, 0.1404, 0.7436], ["O", 0.9473, 0.8278, 0.9028], ["O", 0.9808, 0.5029, 0.9586], ["O", 0.075, 0.7623, 0.7479], ["O", 0.3145, 0.4287, 0.7067], ["O", 0.0413, 0.5224, 0.8175], ["O", 0.3354, 0.8167, 0.6994], ["Ho", 0.8381, 0.969, 0.8016], ["O", 0.9972, 0.7554, 0.8472], ["O", 0.3994, 0.4116, 0.9199], ["Ho", 0.1774, 0.1714, 0.8079], ["Ho", 0.8523, 0.3177, 0.8063], ["O", 0.9211, 0.7239, 0.6497], ["O", 0.5627, 0.5171, 0.8454], ["O", 0.5354, 0.5601, 0.6524], ["Ho", 0.2555, 0.5764, 0.8118], ["O", 0.525, 0.4086, 0.7518], ["O", 0.7553, 0.4163, 0.8367], ["O", 0.1731, 0.1779, 0.7568], ["Ho", 0.9653, 0.6749, 0.9336], ["O", 0.973, 0.2005, 0.7913], ["O", 0.3284, 0.1498, 0.652], ["Ho", 0.1004, 0.9764, 0.6684], ["Ho", 0.9119, 0.5376, 0.7398], ["O", 0.5096, 0.0618, 0.8559], ["O", 0.9985, 0.0487, 0.8402], ["Ho", 0.7527, 0.6842, 0.6787], ["O", 0.2301, 0.0402, 0.7093], ["Ho", 0.3765, 0.1879, 0.7475], ["Ho", 0.9957, 0.2135, 0.8689], ["O", 0.8059, 0.1957, 0.8483], ["Ho", 0.3643, 0.3681, 0.874], ["O", 0.5066, 0.2662, 0.8833], ["O", 0.3873, 0.1972, 0.7947], ["Si", 0.6511, 0.844, 0.7343], ["Ho", 0.6096, 0.4105, 0.7981], ["O", 0.6416, 0.8143, 0.9578], ["Ho", 0.2924, 0.7777, 0.7475], ["O", 0.1391, 0.3346, 0.9586], ["Ho", 0.4924, 0.6333, 0.9287], ["O", 0.6391, 0.9771, 0.8109], ["O", 0.6621, 0.7221, 0.8991], ["Ho", 0.4607, 0.022, 0.8045], ["O", 0.6928, 0.8431, 0.653], ["O", 0.7909, 0.8975, 0.7541], ["O", 0.4679, 0.6997, 0.8447], ["Ho", 0.8415, 0.0435, 0.6782], ["O", 0.9904, 0.4808, 0.6522], ["O", 0.8228, 0.1971, 0.6522], ["O", 0.0871, 0.5358, 0.7118], ["Ho", 0.3332, 0.8678, 0.9304], ["Ho", 0.0683, 0.3114, 0.7489], ["Ho", 0.0963, 0.9662, 0.8711], ["O", 0.8364, 0.5322, 0.8942], ["O", 0.3191, 0.5552, 0.8914], ["Ho", 0.1273, 0.4867, 0.929], ["O", 0.8313, 0.5561, 0.7823], ["O", 0.3253, 0.6612, 0.9553], ["O", 0.5004, 0.5861, 0.7963], ["Ho", 0.826, 0.8997, 0.9284], ["O", 0.2076, 0.8712, 0.6504], ["O", 0.9931, 0.2184, 0.7054], ["Ho", 0.1282, 0.4011, 0.6795], ["O", 0.2215, 0.363, 0.8359], ["Ho", 0.1139, 0.677, 0.675], ["O", 0.8158, 0.542, 0.6997], ["Ho", 0.4812, 0.768, 0.6736], ["O", 0.3024, 0.0025, 0.8965], ["O", 0.1575, 0.8339, 0.9589], ["O", 0.6266, 0.3569, 0.6495], ["Ho", 0.0321, 0.9461, 0.7416], ["Ho", 0.439, 0.5457, 0.7467], ["Si", 0.3678, 0.6964, 0.8731], ["O", 0.2701, 0.7943, 0.7954], ["O", 0.6681, 0.9725, 0.7135], ["Ho", 0.6522, 0.9651, 0.8604], ["O", 0.9949, 0.0588, 0.6457], ["Ho", 0.226, 0.2158, 0.9391], ["O", 0.8135, 0.6901, 0.9598], ["Si", 0.5656, 0.6471, 0.8278], ["O", 0.9171, 0.8911, 0.6985], ["O", 0.4315, 0.0116, 0.7545], ["Si", 0.406, 0.1084, 0.8715], ["Ho", 0.4071, 0.0292, 0.6817], ["O", 0.7232, 0.778, 0.8314], ["O", 0.9864, 0.3888, 0.8901], ["O", 0.4847, 0.0153, 0.9592], ["Ho", 0.4076, 0.3595, 0.6719], ["O", 0.5143, 0.9669, 0.6515], ["O", 0.1591, 0.1863, 0.8931], ["Ho", 0.7721, 0.3476, 0.6757], ["O", 0.2974, 0.1149, 0.8479], ["O", 0.3834, 0.3133, 0.9737], ["Ho", 0.0324, 0.7343, 0.8], ["O", 0.6407, 0.2271, 0.7866], ["O", 0.2321, 0.3421, 0.648], ["Ho", 0.7796, 0.6659, 0.8703], ["O", 0.2394, 0.5245, 0.7648], ["O", 0.6087, 0.7094, 0.7122], ["O", 0.5045, 0.7815, 0.752], ["O", 0.8715, 0.3256, 0.7518], ["O", 0.82, 0.0373, 0.8933], ["O", 0.2835, 0.6352, 0.652], ["Ho", 0.0341, 0.5863, 0.8661], ["O", 0.2526, 0.7006, 0.8532], ["O", 0.5876, 0.2058, 0.7064], ["O", 0.0149, 0.03, 0.9579]]}, "structure_after_r2scan": {"lattice_angstrom": [[9.567, 5.524, 0.0], [-9.567, 5.524, 0.0], [0.0, 0.0, 45.938]], "sites_fractional": [["Ga", 0.0004, 0.4949, 0.6123], ["Ga", 0.1767, 0.8417, 0.6101], ["Ga", 0.0003, 0.0114, 0.6079], ["Ga", 0.1798, 0.3345, 0.6104], ["Ga", 0.3278, 0.6615, 0.6118], ["Ga", 0.3357, 0.1645, 0.6114], ["Ga", 0.5121, 0.5145, 0.6116], ["Ga", 0.6753, 0.8362, 0.6124], ["Ga", 0.5075, 0.997, 0.6123], ["Ga", 0.6609, 0.337, 0.6108], ["Ga", 0.8539, 0.6782, 0.6114], ["Ga", 0.8347, 0.1726, 0.6124], ["N", 0.1643, 0.6668, 0.5978], ["N", 0.345, 0.004, 0.5967], ["N", 0.1741, 0.1687, 0.5955], ["N", 0.3415, 0.506, 0.5967], ["N", 0.5016, 0.8271, 0.5982], ["N", 0.4965, 0.3386, 0.5972], ["N", 0.6823, 0.6744, 0.5975], ["N", 0.8302, 0.0055, 0.5963], ["N", 0.6674, 0.1708, 0.5977], ["N", 0.8368, 0.5013, 0.598], ["N", 0.0122, 0.8469, 0.5961], ["N", 0.0081, 0.3336, 0.5979], ["Ga", 0.1661, 0.6663, 0.5547], ["Ga", 0.3355, 0.0011, 0.5544], ["Ga", 0.1683, 0.1673, 0.5537], ["Ga", 0.3348, 0.5011, 0.5545], ["Ga", 0.5002, 0.8322, 0.5552], ["Ga", 0.4989, 0.3341, 0.5546], ["Ga", 0.6689, 0.668, 0.5548], ["Ga", 0.8318, 0.0006, 0.5542], ["Ga", 0.6665, 0.1669, 0.555], ["Ga", 0.8339, 0.5002, 0.555], ["Ga", 0.0016, 0.835, 0.554], ["Ga", 0.0009, 0.333, 0.555], ["N", 0.0, 0.5, 0.5403], ["N", 0.1667, 0.8333, 0.5403], ["N", 0.0, 0.0, 0.5403], ["N", 0.1667, 0.3333, 0.5403], ["N", 0.3333, 0.6667, 0.5403], ["N", 0.3333, 0.1667, 0.5403], ["N", 0.5, 0.5, 0.5403], ["N", 0.6667, 0.8333, 0.5403], ["N", 0.5, 0.0, 0.5403], ["N", 0.6667, 0.3333, 0.5403], ["N", 0.8333, 0.6667, 0.5403], ["N", 0.8333, 0.1667, 0.5403], ["Ga", 0.0, 0.5, 0.4977], ["Ga", 0.1667, 0.8333, 0.4977], ["Ga", 0.0, 0.0, 0.4977], ["Ga", 0.1667, 0.3333, 0.4977], ["Ga", 0.3333, 0.6667, 0.4977], ["Ga", 0.3333, 0.1667, 0.4977], ["Ga", 0.5, 0.5, 0.4977], ["Ga", 0.6667, 0.8333, 0.4977], ["Ga", 0.5, 0.0, 0.4977], ["Ga", 0.6667, 0.3333, 0.4977], ["Ga", 0.8333, 0.6667, 0.4977], ["Ga", 0.8333, 0.1667, 0.4977], ["N", 0.1667, 0.6667, 0.4838], ["N", 0.3333, 1.0, 0.4838], ["N", 0.1667, 0.1667, 0.4838], ["N", 0.3333, 0.5, 0.4838], ["N", 0.5, 0.8333, 0.4838], ["N", 0.5, 0.3333, 0.4838], ["N", 0.6667, 0.6667, 0.4838], ["N", 0.8333, 1.0, 0.4838], ["N", 0.6667, 0.1667, 0.4838], ["N", 0.8333, 0.5, 0.4838], ["N", 0.0, 0.8333, 0.4838], ["N", 1.0, 0.3333, 0.4838], ["Ga", 0.1667, 0.6667, 0.4412], ["Ga", 0.3333, 1.0, 0.4412], ["Ga", 0.1667, 0.1667, 0.4412], ["Ga", 0.3333, 0.5, 0.4412], ["Ga", 0.5, 0.8333, 0.4412], ["Ga", 0.5, 0.3333, 0.4412], ["Ga", 0.6667, 0.6667, 0.4412], ["Ga", 0.8333, 1.0, 0.4412], ["Ga", 0.6667, 0.1667, 0.4412], ["Ga", 0.8333, 0.5, 0.4412], ["Ga", 0.0, 0.8333, 0.4412], ["Ga", 1.0, 0.3333, 0.4412], ["N", 0.0, 0.5, 0.4272], ["N", 0.1667, 0.8333, 0.4272], ["N", 0.0, 0.0, 0.4272], ["N", 0.1667, 0.3333, 0.4272], ["N", 0.3333, 0.6667, 0.4272], ["N", 0.3333, 0.1667, 0.4272], ["N", 0.5, 0.5, 0.4272], ["N", 0.6667, 0.8333, 0.4272], ["N", 0.5, 0.0, 0.4272], ["N", 0.6667, 0.3333, 0.4272], ["N", 0.8333, 0.6667, 0.4272], ["N", 0.8333, 0.1667, 0.4272], ["Ga", 0.0, 0.5, 0.3846], ["Ga", 0.1667, 0.8333, 0.3846], ["Ga", 0.0, 0.0, 0.3846], ["Ga", 0.1667, 0.3333, 0.3846], ["Ga", 0.3333, 0.6667, 0.3846], ["Ga", 0.3333, 0.1667, 0.3846], ["Ga", 0.5, 0.5, 0.3846], ["Ga", 0.6667, 0.8333, 0.3846], ["Ga", 0.5, 0.0, 0.3846], ["Ga", 0.6667, 0.3333, 0.3846], ["Ga", 0.8333, 0.6667, 0.3846], ["Ga", 0.8333, 0.1667, 0.3846], ["N", 0.1667, 0.6667, 0.3707], ["N", 0.3333, 1.0, 0.3707], ["N", 0.1667, 0.1667, 0.3707], ["N", 0.3333, 0.5, 0.3707], ["N", 0.5, 0.8333, 0.3707], ["N", 0.5, 0.3333, 0.3707], ["N", 0.6667, 0.6667, 0.3707], ["N", 0.8333, 1.0, 0.3707], ["N", 0.6667, 0.1667, 0.3707], ["N", 0.8333, 0.5, 0.3707], ["N", 0.0, 0.8333, 0.3707], ["N", 1.0, 0.3333, 0.3707], ["H", 0.3333, 1.0, 0.3485], ["H", 0.1667, 0.1667, 0.3485], ["H", 0.3333, 0.5, 0.3485], ["H", 0.5, 0.8333, 0.3485], ["H", 0.6667, 0.6667, 0.3485], ["H", 0.6667, 0.1667, 0.3485], ["H", 0.8333, 0.5, 0.3485], ["H", 0.0, 0.8333, 0.3485], ["H", 1.0, 0.3333, 0.3485], ["Ga", 0.997, 0.5012, 0.9976], ["Ga", 0.1608, 0.8332, 0.9974], ["Ga", 0.9983, 0.9979, 0.9969], ["Ga", 0.1614, 0.3307, 0.9981], ["Ga", 0.3279, 0.6647, 0.9953], ["Ga", 0.3372, 0.1771, 0.0029], ["Ga", 0.4821, 0.4723, 0.0011], ["Ga", 0.6501, 0.8192, 0.9969], ["Ga", 0.4906, 0.9955, 0.9963], ["Ga", 0.6703, 0.3338, 0.0082], ["Ga", 0.8241, 0.6695, 0.9984], ["Ga", 0.8321, 0.1615, 0.0063], ["N", 0.1643, 0.6659, 0.0123], ["N", 0.3284, 0.0023, 0.0128], ["N", 0.1601, 0.1651, 0.014], ["N", 0.3274, 0.498, 0.0125], ["N", 0.4916, 0.8306, 0.0124], ["N", 0.5074, 0.3296, 0.0191], ["N", 0.6503, 0.6531, 0.013], ["N", 0.8249, 0.9899, 0.0123], ["N", 0.6634, 0.1615, 0.0131], ["N", 0.8339, 0.5044, 0.0135], ["N", 0.995, 0.8325, 0.0133], ["N", 0.9955, 0.3332, 0.0136], ["Ga", 0.1678, 0.6675, 0.055], ["Ga", 0.3321, 0.9994, 0.0555], ["Ga", 0.1646, 0.1661, 0.0561], ["Ga", 0.3324, 0.5011, 0.0555], ["Ga", 0.4982, 0.832, 0.0549], ["Ga", 0.4997, 0.3336, 0.0598], ["Ga", 0.6645, 0.6647, 0.0555], ["Ga", 0.8325, 0.9957, 0.056], ["Ga", 0.6643, 0.1637, 0.0575], ["Ga", 0.8362, 0.5037, 0.0567], ["Ga", 0.0004, 0.8339, 0.0554], ["Ga", 0.0017, 0.3356, 0.0565], ["N", 0.0, 0.5, 0.0705], ["N", 0.1667, 0.8333, 0.0705], ["N", 0.0, 0.0, 0.0705], ["N", 0.1667, 0.3333, 0.0705], ["N", 0.3333, 0.6667, 0.0705], ["N", 0.3333, 0.1667, 0.0705], ["N", 0.5, 0.5, 0.0705], ["N", 0.6667, 0.8333, 0.0705], ["N", 0.5, 0.0, 0.0705], ["N", 0.6667, 0.3333, 0.0705], ["N", 0.8333, 0.6667, 0.0705], ["N", 0.8333, 0.1667, 0.0705], ["Ga", 0.0, 0.5, 0.1131], ["Ga", 0.1667, 0.8333, 0.1131], ["Ga", 0.0, 0.0, 0.1131], ["Ga", 0.1667, 0.3333, 0.1131], ["Ga", 0.3333, 0.6667, 0.1131], ["Ga", 0.3333, 0.1667, 0.1131], ["Ga", 0.5, 0.5, 0.1131], ["Ga", 0.6667, 0.8333, 0.1131], ["Ga", 0.5, 0.0, 0.1131], ["Ga", 0.6667, 0.3333, 0.1131], ["Ga", 0.8333, 0.6667, 0.1131], ["Ga", 0.8333, 0.1667, 0.1131], ["N", 0.1667, 0.6667, 0.127], ["N", 0.3333, 1.0, 0.127], ["N", 0.1667, 0.1667, 0.127], ["N", 0.3333, 0.5, 0.127], ["N", 0.5, 0.8333, 0.127], ["N", 0.5, 0.3333, 0.127], ["N", 0.6667, 0.6667, 0.127], ["N", 0.8333, 1.0, 0.127], ["N", 0.6667, 0.1667, 0.127], ["N", 0.8333, 0.5, 0.127], ["N", 0.0, 0.8333, 0.127], ["N", 1.0, 0.3333, 0.127], ["Ga", 0.1667, 0.6667, 0.1696], ["Ga", 0.3333, 1.0, 0.1696], ["Ga", 0.1667, 0.1667, 0.1696], ["Ga", 0.3333, 0.5, 0.1696], ["Ga", 0.5, 0.8333, 0.1696], ["Ga", 0.5, 0.3333, 0.1696], ["Ga", 0.6667, 0.6667, 0.1696], ["Ga", 0.8333, 1.0, 0.1696], ["Ga", 0.6667, 0.1667, 0.1696], ["Ga", 0.8333, 0.5, 0.1696], ["Ga", 0.0, 0.8333, 0.1696], ["Ga", 1.0, 0.3333, 0.1696], ["N", 0.0, 0.5, 0.1835], ["N", 0.1667, 0.8333, 0.1835], ["N", 0.0, 0.0, 0.1835], ["N", 0.1667, 0.3333, 0.1835], ["N", 0.3333, 0.6667, 0.1835], ["N", 0.3333, 0.1667, 0.1835], ["N", 0.5, 0.5, 0.1835], ["N", 0.6667, 0.8333, 0.1835], ["N", 0.5, 0.0, 0.1835], ["N", 0.6667, 0.3333, 0.1835], ["N", 0.8333, 0.6667, 0.1835], ["N", 0.8333, 0.1667, 0.1835], ["Ga", 0.0, 0.5, 0.2261], ["Ga", 0.1667, 0.8333, 0.2261], ["Ga", 0.0, 0.0, 0.2261], ["Ga", 0.1667, 0.3333, 0.2261], ["Ga", 0.3333, 0.6667, 0.2261], ["Ga", 0.3333, 0.1667, 0.2261], ["Ga", 0.5, 0.5, 0.2261], ["Ga", 0.6667, 0.8333, 0.2261], ["Ga", 0.5, 0.0, 0.2261], ["Ga", 0.6667, 0.3333, 0.2261], ["Ga", 0.8333, 0.6667, 0.2261], ["Ga", 0.8333, 0.1667, 0.2261], ["N", 0.1667, 0.6667, 0.2401], ["N", 0.3333, 1.0, 0.2401], ["N", 0.1667, 0.1667, 0.2401], ["N", 0.3333, 0.5, 0.2401], ["N", 0.5, 0.8333, 0.2401], ["N", 0.5, 0.3333, 0.2401], ["N", 0.6667, 0.6667, 0.2401], ["N", 0.8333, 1.0, 0.2401], ["N", 0.6667, 0.1667, 0.2401], ["N", 0.8333, 0.5, 0.2401], ["N", 0.0, 0.8333, 0.2401], ["N", 1.0, 0.3333, 0.2401], ["H", 0.3333, 1.0, 0.2623], ["H", 0.1667, 0.1667, 0.2623], ["H", 0.3333, 0.5, 0.2623], ["H", 0.5, 0.8333, 0.2623], ["H", 0.6667, 0.6667, 0.2623], ["H", 0.6667, 0.1667, 0.2623], ["H", 0.8333, 0.5, 0.2623], ["H", 0.0, 0.8333, 0.2623], ["H", 1.0, 0.3333, 0.2623], ["O", 0.4572, 0.8109, 0.8918], ["Ho", 0.7243, 0.3053, 0.8764], ["O", 0.0137, 0.9102, 0.7904], ["O", 0.1345, 0.6637, 0.9077], ["Ho", 0.6592, 0.1285, 0.7433], ["O", 0.9393, 0.815, 0.903], ["O", 0.9771, 0.4952, 0.9582], ["O", 0.0723, 0.7515, 0.7486], ["O", 0.3178, 0.4192, 0.7069], ["O", 0.0276, 0.4969, 0.8173], ["O", 0.339, 0.8154, 0.699], ["Ho", 0.8316, 0.9483, 0.8021], ["O", 0.9901, 0.7418, 0.8473], ["O", 0.3906, 0.396, 0.9186], ["Ho", 0.1675, 0.1494, 0.8087], ["Ho", 0.8385, 0.2886, 0.8072], ["O", 0.9192, 0.7219, 0.6498], ["O", 0.5597, 0.5048, 0.8474], ["O", 0.54, 0.5508, 0.6523], ["Ho", 0.2391, 0.5475, 0.8122], ["O", 0.5096, 0.3816, 0.7538], ["O", 0.7496, 0.3982, 0.8361], ["O", 0.1614, 0.1539, 0.7572], ["Ho", 0.9605, 0.6636, 0.9328], ["O", 0.9612, 0.1764, 0.792], ["O", 0.326, 0.1436, 0.6525], ["Ho", 0.0955, 0.9615, 0.6695], ["Ho", 0.917, 0.5272, 0.7398], ["O", 0.4892, 0.0378, 0.8526], ["O", 0.9913, 0.0343, 0.8409], ["Ho", 0.7522, 0.6727, 0.6795], ["O", 0.2248, 0.0224, 0.7098], ["Ho", 0.3649, 0.1636, 0.7492], ["Ho", 0.9786, 0.1896, 0.8711], ["O", 0.7921, 0.1771, 0.8501], ["Ho", 0.3543, 0.3456, 0.873], ["O", 0.5032, 0.2462, 0.8834], ["O", 0.359, 0.1423, 0.7949], ["Si", 0.6459, 0.8266, 0.7347], ["Ho", 0.6199, 0.4079, 0.7973], ["O", 0.6305, 0.7957, 0.9578], ["Ho", 0.2884, 0.7645, 0.7464], ["O", 0.1369, 0.3308, 0.9585], ["Ho", 0.4797, 0.6162, 0.9276], ["O", 0.6414, 0.9711, 0.81], ["O", 0.6561, 0.704, 0.901], ["Ho", 0.4523, 0.0016, 0.8025], ["O", 0.6927, 0.839, 0.6532], ["O", 0.7845, 0.8796, 0.7548], ["O", 0.4496, 0.6734, 0.8426], ["Ho", 0.8439, 0.0369, 0.6787], ["O", 0.9968, 0.4758, 0.6533], ["O", 0.821, 0.1872, 0.6524], ["O", 0.1042, 0.5446, 0.7138], ["Ho", 0.3255, 0.8521, 0.9291], ["Ho", 0.0603, 0.2869, 0.7512], ["Ho", 0.0884, 0.9524, 0.8718], ["O", 0.8304, 0.5204, 0.894], ["O", 0.3087, 0.5391, 0.8911], ["Ho", 0.1195, 0.476, 0.9279], ["O", 0.8289, 0.5493, 0.7813], ["O", 0.318, 0.653, 0.9543], ["O", 0.523, 0.5744, 0.7959], ["Ho", 0.8159, 0.8816, 0.929], ["O", 0.2071, 0.8653, 0.6505], ["O", 0.991, 0.2139, 0.7058], ["Ho", 0.1343, 0.3979, 0.6825], ["O", 0.222, 0.3496, 0.8343], ["Ho", 0.1297, 0.6743, 0.675], ["O", 0.8187, 0.5325, 0.7003], ["Ho", 0.4882, 0.7721, 0.6748], ["O", 0.2927, 0.9813, 0.8947], ["O", 0.1535, 0.8241, 0.9578], ["O", 0.6289, 0.3465, 0.6501], ["Ho", 0.025, 0.9272, 0.7424], ["Ho", 0.4356, 0.5273, 0.7477], ["Si", 0.3568, 0.6777, 0.8717], ["O", 0.262, 0.7741, 0.7941], ["O", 0.666, 0.9565, 0.7136], ["Ho", 0.6422, 0.9509, 0.859], ["O", 0.9972, 0.0513, 0.6468], ["Ho", 0.2189, 0.2099, 0.9393], ["O", 0.8169, 0.6884, 0.9597], ["Si", 0.5614, 0.6312, 0.8286], ["O", 0.9133, 0.8804, 0.6989], ["O", 0.4311, 0.9954, 0.7528], ["Si", 0.3972, 0.0923, 0.8704], ["Ho", 0.4069, 0.0265, 0.6821], ["O", 0.7119, 0.7713, 0.8348], ["O", 0.9781, 0.374, 0.89], ["O", 0.4782, 0.001, 0.9578], ["Ho", 0.406, 0.3537, 0.6717], ["O", 0.5115, 0.9622, 0.6517], ["O", 0.1469, 0.1717, 0.8941], ["Ho", 0.7741, 0.3384, 0.6762], ["O", 0.2887, 0.118, 0.8501], ["O", 0.3817, 0.3119, 0.9732], ["Ho", 0.0308, 0.7218, 0.7998], ["O", 0.6335, 0.2161, 0.7854], ["O", 0.2323, 0.3416, 0.6489], ["Ho", 0.7745, 0.6571, 0.8714], ["O", 0.2361, 0.4882, 0.7666], ["O", 0.607, 0.6937, 0.7125], ["O", 0.4958, 0.7613, 0.7515], ["O", 0.8703, 0.3135, 0.7522], ["O", 0.8071, 0.0135, 0.893], ["O", 0.2929, 0.637, 0.6526], ["Ho", 0.0226, 0.5691, 0.8651], ["O", 0.2385, 0.6788, 0.8523], ["O", 0.5949, 0.1941, 0.7057], ["O", 0.0077, 0.0235, 0.9576]]}, "definitions": "The barrier for holes is the channel's valence edge less the insulator's, and that for electrons is the insulator's conduction edge less the channel's. By our own rule, the glass's valence edge passes over one filled level for every 20 anions, which in oxides usually puts it 0.2 to 0.7 eV under the highest, and with nitrogen can put it further. Its conduction edge passes over up to as many empty levels that are spread over fewer than ten atoms.", "run_times": ["r²SCAN and HSE06 on the channel's crystal in our DFT code (4 atoms): 11 s on 16 vCPUs (Intel Xeon).", "melt, quench and vibrations of the glass with PET-MAD, 6 runs (102 atoms): 1,659 to 2,259 s each on 4 vCPUs (AMD EPYC).", "r²SCAN relaxation of the glass in our DFT code, 6 runs (102 atoms): 188 to 782 s each on 16 vCPUs (AMD EPYC, Intel Xeon).", "levels of the glass in our DFT code, once with HSE06 and twice with dielectric-dependent PBE0, 6 runs (102 atoms): 270 to 829 s each on 16 vCPUs (AMD EPYC, Intel Xeon).", "melt and quench of the insulator on the channel with PET-MAD, 10 runs (279 atoms): 706 to 2,506 s each on 16 vCPUs (AMD EPYC, Intel Xeon).", "r²SCAN relaxation of the stack in our DFT code, 10 runs (369 atoms): 533 to 1,353 s each on 16 vCPUs (AMD EPYC, Intel Xeon)."]}